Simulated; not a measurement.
{"formula": "ZrFe3Co3Ga6", "space_group": "P-1", "property": "orbital make-up of the electronic states", "method": {"name": "r²SCAN, with Löwdin's projections of the states", "program": "our DFT code", "known_error": "In our tests on 61 crystals, our DFT code and VASP agreed within 0.05 eV on a centre and 1 point on a share nine times in ten, but another choice of orbitals often changes a share by 10 to 60% of itself, and typically moves a centre by 0.1 eV, or by 0.3 for an early metal's d and 0.7 for a metal's p."}, "notes": ["Our DFT code projects the states on free atoms' orbitals, made orthogonal by Löwdin's method, and our own script averages over energy, so counts and shares are approximate.", "A shell's centre is the mean energy of the middle 80% of its filled states, over all its element's atoms, and its marks are the means around their 10% and 90% points. Its count includes its share of the bonds, so a formally empty shell has one too.", "Energies are from the Fermi level, and states are counted down to −12 eV, or −17 for Zr 4d, Ga 4s and Ga 4p. A shell may have gaps between its marks, so its centre is a mean and needn't be a level. Weight in a distant band can pull a mark far out, and the centre too.", "Densities of states are of both spins, and are converged to about 5%, except beside narrow peaks and in dips. Those at the Fermi level are averaged over about 0.1 eV, so beside a steep edge they take in its tail.", "The rest of the states lies in shells that aren't named, such as most elements' outer s, or in no orbital, as between the atoms. Most metals' empty p shells aren't projected on, so their neighbours' counts and shares take in part of that weight.", "The remaining notes are on the crystal's structure and ground state.", "r²SCAN puts the magnetic metals Cr, Fe and Co too low in energy beside many of their compounds, so one that has been made can seem unstable, most of all where that element is among its competing phases.", "r²SCAN can give a metal moments that are too large, or that the real one lacks, and can choose the wrong order."], "caution": "The crystal's structure or ground state is in some doubt; see the notes after the results.", "values": {"filled_shells": {"Zr 4d": {"electrons_per_atom": 3.2, "centre_eV": -2.48, "lower_mark_eV": -6.4, "upper_mark_eV": -0.4}, "Fe 3d": {"electrons_per_atom": 6.7, "centre_eV": -2.82, "lower_mark_eV": -4.7, "upper_mark_eV": -0.9}, "Co 3d": {"electrons_per_atom": 7.8, "centre_eV": -2.67, "lower_mark_eV": -4.5, "upper_mark_eV": -1.0}, "Ga 4s": {"electrons_per_atom": 1.2, "centre_eV": -6.93, "lower_mark_eV": -10.2, "upper_mark_eV": -2.7}, "Ga 4p": {"electrons_per_atom": 2.4, "centre_eV": -3.84, "lower_mark_eV": -8.4, "upper_mark_eV": -0.9}}, "states_at_the_fermi_level_per_eV_per_atom": 0.54, "mean_states_per_eV_per_atom_in_ranges_from_the_fermi_level": {"−1.5 to 0 eV": 0.61, "−0.3 to 0 eV": 0.53, "0 to 0.3 eV": 0.47, "0 to 1.5 eV": 0.68}, "shares_at_the_fermi_level_percent": {"Fe 3d": 30, "Co 3d": 28, "Ga 4p": 21, "Zr 4d": 13, "Ga 4s": 3, "the rest": 4}, "states_at_the_fermi_level_per_eV_per_atom_of_its_element": {"Zr 4d": 0.93, "Fe 3d": 0.71, "Co 3d": 0.65, "Ga 4s": 0.035, "Ga 4p": 0.25}}, "structure": {"cell": {"a": 4.976, "b": 6.463, "c": 6.462, "alpha": 80.62, "beta": 67.33, "gamma": 67.47}, "sites": [["Zr", "1a", 0, 0, 0], ["Fe", "1c", 0, 0.5, 0], ["Fe", "1e", 0.5, 0.5, 0], ["Fe", "1f", 0.5, 0, 0.5], ["Co", "1b", 0, 0, 0.5], ["Co", "2i", 0.4977, 0.2426, 0.7591], ["Ga", "2i", 0.0013, 0.6612, 0.3432], ["Ga", "2i", 0.3207, 0.1787, 0.1797], ["Ga", "2i", 0.3421, 0.6581, 0.6569]], "relaxed_in": "r²SCAN", "starting_structure": "a calculated one from the Materials Project"}, "ground_state": {"method": "r²SCAN", "program": "our DFT code", "energy_above_hull_meV_per_atom": 36, "magnetic_order": "antiferromagnetic", "kind_of_order_is_decided_in_this_method": false}, "notes_on_the_results": {"notes": ["Within 1.5 eV of the Fermi level the density of states, per eV and atom and averaged over about 0.1 eV, is highest (1.05) at the lower end of that range. Within 1.5 eV of the Fermi level it is lowest (0.40) at +0.30 eV.", "The remaining notes are on the crystal's structure and ground state.", "The magnetic order is undecided, since the lowest states are too close to rank with confidence."]}, "run_times": {"this_property": ["Our DFT code, r²SCAN single point with density of states (26 atoms, 140 k-points, 832-point k-mesh for the density of states, spin-polarised): 5.7 min on 16 vCPUs (AMD EPYC)."]}}